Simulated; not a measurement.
{"formula": "Ba2Sn6Bi", "space_group": "P-3m1", "property": "orbital make-up of the electronic states", "method": {"name": "r²SCAN, with Löwdin's projections of the states", "program": "our DFT code", "known_error": "In our tests on 61 crystals, our DFT code and VASP agreed within 0.05 eV on a centre and 1 point on a share nine times in ten, but another choice of orbitals often changes a share by 10 to 60% of itself, and typically moves a centre by 0.1 eV, or by 0.3 for an early metal's d and 0.7 for a metal's p."}, "notes": ["Our DFT code projects the states on free atoms' orbitals, made orthogonal by Löwdin's method, and our own script averages over energy, so counts and shares are approximate.", "A shell's centre is the mean energy of the middle 80% of its filled states, over all its element's atoms, and its marks are the means around their 10% and 90% points. Its count includes its share of the bonds, so a formally empty shell has one too.", "Energies are from the Fermi level, and states are counted down to −17 eV. A shell may have gaps between its marks, so its centre is a mean and needn't be a level. Weight in a distant band can pull a mark far out, and the centre too.", "Densities of states are of both spins, and are converged to about 5%, except beside narrow peaks and in dips. Those at the Fermi level are averaged over about 0.1 eV, so beside a steep edge they take in its tail.", "The rest of the states lies in shells that aren't named, such as most elements' outer s, or in no orbital, as between the atoms. Most metals' empty p shells aren't projected on, so their neighbours' counts and shares take in part of that weight.", "The empty d shell of Ba is projected on for the shares, and not for the counts.", "The d shell of Ba is wide enough to take in part of the neighbours' states, so its weight at the Fermi level can be too high.", "These states are calculated without spin–orbit coupling, which would split Ba 5p, Bi 6p and Sn 5p.", "The remaining notes are on the crystal's structure and ground state.", "r²SCAN puts grey tin, the reference for Sn, about 0.1 eV per atom too far below white tin, the metal (against the real difference in Mehl et al., arXiv:2010.07168). So a metal's formation energy can be about 0.1 eV too high for each Sn atom, as our fit to measured intermetallics also finds, with a wide scatter. That changes its energy above the hull only where elemental Sn is a competing phase."], "values": {"filled_shells": {"Ba 5p": {"electrons_per_atom": 6.0, "centre_eV": -14.33, "lower_mark_eV": -14.4, "upper_mark_eV": -14.1}, "Sn 5s": {"electrons_per_atom": 1.6, "centre_eV": -7.07, "lower_mark_eV": -9.6, "upper_mark_eV": -2.7}, "Sn 5p": {"electrons_per_atom": 2.8, "centre_eV": -2.76, "lower_mark_eV": -7.8, "upper_mark_eV": -0.6}, "Bi 6s": {"electrons_per_atom": 1.9, "centre_eV": -10.99, "lower_mark_eV": -11.7, "upper_mark_eV": -4.4}, "Bi 6p": {"electrons_per_atom": 3.2, "centre_eV": -3.08, "lower_mark_eV": -6.7, "upper_mark_eV": -0.7}}, "states_at_the_fermi_level_per_eV_per_atom": 0.48, "mean_states_per_eV_per_atom_in_ranges_from_the_fermi_level": {"−1.5 to 0 eV": 0.48, "−0.3 to 0 eV": 0.5, "0 to 0.3 eV": 0.39, "0 to 1.5 eV": 0.55}, "shares_at_the_fermi_level_percent": {"Sn 5p": 55, "Ba 5d": 17, "Sn 5s": 11, "Bi 6p": 10, "Bi 6s": 1, "the rest": 5}, "states_at_the_fermi_level_per_eV_per_atom_of_its_element": {"Ba 5d": 0.38, "Sn 5s": 0.076, "Sn 5p": 0.4, "Bi 6s": 0.063, "Bi 6p": 0.45}}, "structure": {"cell": {"a": 7.165, "c": 6.554}, "sites": [["Ba", "2d", "1/3", "2/3", 0.1455], ["Sn", "6i", 0.1885, 0.8115, 0.6526], ["Bi", "1a", 0, 0, 0]], "relaxed_in": "r²SCAN", "starting_structure": "a calculated one from the Alexandria database"}, "ground_state": {"method": "r²SCAN", "program": "our DFT code", "energy_above_hull_meV_per_atom": 84, "magnetic_order": "none"}, "notes_on_the_results": {"notes": ["Within 1.5 eV of the Fermi level the density of states, per eV and atom and averaged over about 0.1 eV, is highest (0.81) at the upper end of that range. Within 1.5 eV of the Fermi level it is lowest (0.33) at −0.75 eV."]}, "run_times": {"this_property": ["Our DFT code, r²SCAN single point with density of states, 2 runs (9 atoms, 6×6×6 k-mesh, 1,210-point k-mesh for the density of states): 23 to 27 s each on 16 vCPUs (AMD EPYC).", "Of these, the runs added for the analysis of the shells (methods run: r²SCAN) used 7.2 vCPU-minutes.", "Of these, the runs added for the analysis of the Fermi level (methods run: r²SCAN) used 6.1 vCPU-minutes.", "A calculation may also rest on runs that weren't added for it."]}}